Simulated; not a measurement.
{"formula": "LuAl3C3", "space_group": "P6_3/mmc", "property": "band gap under pressure", "method": {"name": "r²SCAN, from cells of slightly less and more volume with the shape and atoms relaxed, at 0 K", "program": "dft", "known_error": "In our tests of r²SCAN on nine mostly stiff crystals without moments, the gap's dE/d ln V was on average 1.0 eV from the measured one and its dE/dP 7 meV per GPa, though a soft crystal's error per GPa can be many times that."}, "caution": "The crystal's structure or ground state is in some doubt; see the notes after the results.", "values": {"gap_slope_with_pressure_meV_per_GPa": -12.5, "gap_slope_with_log_volume_eV": 2.15, "least_direct_gap_slope_with_log_volume_eV": 1.6, "hydrostatic_bulk_modulus_GPa": 172}, "structure": {"cell": {"a": 3.388, "c": 17.041}, "sites": [["Lu", "2a", 0, 0, 0], ["Al", "2c", "1/3", "2/3", 0.25], ["Al", "4f", "1/3", "2/3", 0.6323], ["C", "2d", "1/3", "2/3", 0.75], ["C", "4f", "1/3", "2/3", 0.0906]], "relaxed_in": "r²SCAN", "starting_structure": "a calculated one from the Materials Project"}, "ground_state": {"method": "r²SCAN", "program": "dft", "energy_above_hull_meV_per_atom": 0, "band_gap_eV": 0.28, "magnetic_order": "none"}, "notes_on_the_results": {"notes": ["With 1% less and more volume (steps of 0.01 in ln V), and the shape and atoms relaxed, the pressure changes by +1.76 and −1.69 GPa, which is a bulk modulus of 172 GPa. Each 1% of volume changes a by 0.31% and c by 0.39%.", "The r²SCAN gap changes by −22 meV when squeezed and by +21 meV when stretched, so dE/d ln V is 2.15 eV and dE/dP is −12.5 meV per GPa.", "The least direct gap changes by −16 meV when squeezed and by +16 meV when stretched, so its dE/d ln V is 1.60 eV and its dE/dP is −9.3 meV per GPa.", "The remaining notes are on the crystal's structure and ground state.", "In r²SCAN, a gap as narrow as this crystal's is often half the real one, or less."]}, "run_times": {"this_property": ["r²SCAN relaxation in a fixed cell, 5 runs (14 atoms, 363 k-points): from 6 s (1 step) to 9 s (2 steps) on 16 vCPUs (AMD EPYC), summing to 38 s.", "r²SCAN single point with band energies, 2 runs (14 atoms, 162 k-points, bands at 97 k-points): 6 to 7 s each on 16 vCPUs (AMD EPYC).", "Together these used 14 vCPU-minutes."]}}